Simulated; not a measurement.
{"formula": "Ba2CuZnCr2F14", "space_group": "C2/c", "property": "band gap", "method": {"name": "HSE06, without phonons or spin–orbit coupling", "program": "dft", "known_error": "In our tests on 44 magnetic insulators of 3d metals, HSE06 missed the measured gap, mostly an edge of absorption, by 0.7 eV on average, and was usually too wide."}, "notes": ["Excitations within a partly filled d shell can absorb light far below this gap.", "Coordinates of k are in the reciprocal axes of the conventional cell.", "The remaining notes are on the crystal's structure and ground state.", "r²SCAN+U can choose the wrong magnetic order, or give one to a crystal that really has none."], "caution": "The crystal's structure or ground state is in some doubt; see the notes after the results.", "values": {"band_gap_eV": 4.38, "gap_type": "direct", "valence_top_at": "zone-boundary point k = (0.5, 0.5, 0)", "conduction_bottom_at": "zone-boundary point k = (0.5, 0.5, 0)", "least_direct_gap_eV": 4.38, "sizes_of_the_largest_moments_within_atomic_spheres_μB": {"Cr": 2.41, "Cu": 0.83}}, "structure": {"cell": {"a": 13.957, "b": 5.17, "c": 14.405, "beta": 91.25}, "sites": [["Ba", "8f", 0.1861, 0.4322, 0.1203], ["Cu", "4a", 0, 0, 0], ["Zn", "4e", 0, 0.9443, 0.25], ["Cr", "8f", 0.1186, 0.4886, 0.3734], ["F", "8f", 0.0051, 0.3892, 0.6628], ["F", "8f", 0.0515, 0.0642, 0.1216], ["F", "8f", 0.0765, 0.3088, 0.4828], ["F", "8f", 0.1105, 0.1953, 0.2909], ["F", "8f", 0.1357, 0.2159, 0.9524], ["F", "8f", 0.1692, 0.3069, 0.7761], ["F", "8f", 0.2461, 0.4054, 0.4099]], "relaxed_in": "r²SCAN+U (U = 1 eV on Cr)", "starting_structure": "a calculated one from the Materials Project"}, "ground_state": {"method": "r²SCAN+U", "program": "dft", "energy_above_hull_meV_per_atom": 17, "band_gap_eV": 1.52, "magnetic_order": "ferrimagnetic", "kind_of_order_is_decided_in_this_method": false}, "notes_on_the_results": {"notes": ["Both edges belong to the majority spin.", "The valence bands are as high at the zone-boundary point k = (1, 0, 0), to within 0.01 eV.", "The remaining notes are on the crystal's structure and ground state.", "The magnetic order is undecided, since the lowest states are too close to rank with confidence."]}, "run_times": {"this_property": ["HSE06 single point with band energies (40 atoms, 15 k-points, bands at 5 k-points, spin-polarised): 63 s on 32 vCPUs (AMD EPYC)."]}}